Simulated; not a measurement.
{"material": "amorphous SiO₂/largely crystalline HfO₂ with an oxide layer of 75% Ac and 25% Lu", "family": "dipole layers between amorphous silica and largely crystalline hafnia", "design": {"dopant": "Ac", "codopant": "Lu", "share": 25}, "added_cations_1e14_per_cm2": {"Ac": 5.44, "Lu": 1.81}, "method": "Learned potentials made this structure. NEP89 quenched the two films, and PET-MAD relaxed them, and then, with every mass set to 25 u, melted the middle of the stack at 5000 K, held it at 3200 K for 4.5 ps, cooled it to 1400 K in 9 ps and then to 100 K, and relaxed it. r²SCAN at 500 eV (PAW, Γ point, dipole correction) then relaxed it for up to 12 steps, towards 0.12 eV/Å. Atoms tagged 0 stayed where the potentials put them, and those tagged 2 moved as one body. The undoped stacks' and crystalline oxides' values were calculated beforehand in the DFT code, with the same PAW files. A threshold shift is the vacuum step of a blank, which is the same stack with a layer of HfO₂, less this stack's.", "check_against_measurements": "This method missed its check: for six elements, differences between mean shifts were 0.32 V off, where 0.25 was allowed and predicting no change gives 0.44. That supports a large change's direction, and not its size. The other quantities are unchecked. No measured shift was compared for Ac. No measured shift was compared for Lu.", "limits": "There is no silicon channel, gate metal or fixed charge, and the layer was put at the interface by hand. The potentials have no explicit long-range electrostatics. PET-MAD's energies favour large dipoles more than r²SCAN's do, so it probably exaggerates differences between layers. The slab's free faces can set its gap. The melt's height is fixed by an assumed volume for each oxide, which the added thickness mostly repeats.", "note": "This is one small glass. Its step scatters from glass to glass by 0.6 to 1.2 V, depending on the layer, so only the mean of many is a prediction. A state's shares are as the DFT code divides it among the atoms, and another division would give other shares.", "zero_of_the_shifts": "The blank only adds HfO₂ to HfO₂, which should shift nothing, yet its vacuum step lies 0.26 ± 0.05 V from that of the stack with no layer, for an unknown cause. So the zero of these shifts is unsure by about that much, and those from the blank were mostly more negative than the measured ones.", "threshold_shift_of_all_cells_V": {"mean": -0.499, "standard_error": 0.071, "cells": 128, "mean_from_the_stack_with_no_layer": -0.234}, "r2SCAN": {"vacuum_step_hafnia_less_silica_eV": 0.365, "slab_gap_eV": 3.632, "highest_filled_state_shares": {"Si": 0.0, "O": 0.95, "Hf": 0.04, "Lu": 0.0, "Ac": 0.01}, "lowest_empty_state_shares": {"Si": 0.25, "O": 0.71, "Hf": 0.0, "Lu": 0.0, "Ac": 0.04}, "threshold_shift_V": -2.277, "largest_force_left_eV_per_angstrom": 0.7, "dopants": {"Ac": {"effective_coordination_number": 5.69, "oxygen_bond_angstrom": 2.534, "share_of_its_oxygens_on_Si": 0.43, "share_of_its_oxygens_on_Hf": 0.53}, "Lu": {"effective_coordination_number": 5.46, "oxygen_bond_angstrom": 2.207, "share_of_its_oxygens_on_Si": 0.55, "share_of_its_oxygens_on_Hf": 0.45}}, "Si_O_Si_bridges": 42, "oxygens_on_one_Si": 12, "O_O_bonds": 0}, "structure_from_the_learned_potentials": {"cell_angstrom": [10.5, 10.5, 30.0], "elements": "Si Si O O O O Si Si O Si Si Si O O Si O O O O O Si Si Si O Si Si O O Si Si O Si O O O O O Si Si O O O O O O O O O O O Si O Si O O O Si O O O Si O O O O O O O O Si Si O O O O O O O O Hf Hf O Hf Hf O O Hf O O Hf Hf O O O Hf O O O O O O O Hf O O Hf Hf Hf Hf O O Hf Hf O O O Hf Hf O O O O O O Hf O O Hf Hf O O O O Hf O O Hf O O O Hf O Hf O O Lu O Ac Ac Ac O O O O Lu O O Ac Ac O O O Ac O", "tags": "01010001011101111101010101100000111011110001101110110101101000011001101012222211222222211221121212121111111222211221222111212212121221111122111111111111111111111111", "positions_angstrom": [[0.085, 1.847, 6.471], [1.156, 8.263, 9.582], [5.733, 1.923, 9.133], [2.617, 3.674, 12.274], [9.48, 2.924, 5.839], [9.494, 8.159, 6.411], [8.336, 3.964, 6.466], [1.225, 9.5, 12.424], [6.788, 7.422, 6.181], [6.928, 1.784, 10.24], [9.518, 0.729, 13.33], [5.745, 8.16, 13.692], [6.843, 3.628, 5.892], [2.225, 0.184, 12.836], [5.187, 6.727, 10.864], [6.459, 0.484, 11.118], [4.058, 5.576, 11.05], [0.042, 4.99, 12.165], [8.656, 5.58, 6.362], [0.086, 2.479, 17.411], [0.212, 9.227, 6.762], [2.903, 4.479, 10.909], [4.4, 2.756, 8.738], [10.183, 10.109, 12.324], [8.275, 7.118, 6.842], [7.965, 6.601, 9.936], [1.588, 9.283, 10.806], [4.267, 8.167, 5.399], [3.259, 9.254, 6.15], [3.869, 7.798, 8.518], [1.657, 8.867, 6.038], [5.261, 3.991, 6.153], [7.494, 5.382, 12.84], [6.446, 6.03, 10.122], [1.301, 8.324, 13.525], [4.216, 2.88, 5.528], [5.333, 7.268, 12.381], [9.348, 9.705, 15.889], [8.126, 6.853, 12.82], [3.465, 3.231, 9.964], [1.594, 2.156, 5.922], [10.28, 0.24, 6.275], [2.362, 7.375, 8.946], [4.695, 7.93, 9.899], [10.296, 2.095, 12.948], [8.092, 7.309, 8.463], [9.099, 5.428, 10.036], [7.14, 2.989, 11.282], [8.3, 1.508, 9.398], [3.715, 9.208, 7.72], [0.133, 5.578, 10.696], [8.092, 7.514, 11.303], [5.203, 6.975, 6.078], [1.574, 4.983, 10.115], [8.313, 3.641, 8.047], [9.888, 0.304, 14.838], [6.356, 0.659, 12.723], [0.012, 2.103, 8.072], [0.258, 7.191, 10.37], [4.516, 6.73, 7.518], [3.172, 1.799, 6.199], [5.078, 5.465, 5.453], [3.427, 1.845, 7.81], [9.627, 6.987, 13.335], [10.043, 3.122, 10.323], [3.462, 0.288, 5.642], [4.916, 3.97, 7.765], [5.772, 9.734, 13.286], [7.918, 0.893, 13.223], [9.313, 2.744, 8.94], [0.278, 7.345, 14.394], [0.502, 9.185, 8.38], [3.101, 2.69, 20.978], [4.335, 4.331, 22.788], [1.858, 2.575, 24.546], [4.668, 6.08, 24.6], [9.917, 2.573, 24.6], [1.859, 6.078, 24.546], [5.662, 9.526, 19.928], [1.339, 0.846, 17.317], [3.225, 9.577, 23.073], [7.107, 9.579, 24.544], [5.812, 7.826, 24.174], [0.561, 4.323, 24.175], [4.335, 0.828, 22.789], [1.807, 7.828, 22.587], [0.56, 7.824, 24.174], [2.75, 1.054, 18.784], [0.2, 0.529, 19.502], [0.563, 0.824, 24.175], [8.476, 9.576, 23.072], [3.485, 4.5, 15.293], [5.011, 0.35, 17.241], [9.587, 0.825, 22.788], [3.874, 9.824, 18.678], [7.058, 7.824, 22.587], [8.085, 7.925, 18.665], [1.858, 9.576, 24.546], [0.228, 8.123, 19.401], [7.109, 6.079, 24.547], [1.051, 6.188, 15.111], [3.254, 7.903, 18.846], [9.431, 2.434, 19.125], [2.619, 9.718, 16.997], [5.772, 6.471, 19.439], [9.487, 6.223, 19.277], [1.966, 4.394, 20.314], [3.224, 6.08, 23.073], [5.81, 0.826, 24.175], [4.667, 9.577, 24.599], [7.105, 2.576, 24.544], [5.857, 2.191, 17.565], [9.362, 9.562, 19.103], [9.918, 6.074, 24.597], [1.807, 4.327, 22.59], [4.816, 8.033, 14.968], [8.474, 2.574, 23.074], [8.475, 6.075, 23.072], [4.665, 2.58, 24.601], [8.273, 9.494, 20.897], [2.247, 4.74, 18.416], [6.557, 5.67, 15.896], [9.585, 4.322, 22.789], [8.177, 2.322, 20.911], [3.225, 2.579, 23.072], [7.057, 0.826, 22.588], [0.61, 2.837, 20.318], [5.81, 4.328, 24.176], [7.91, 4.215, 16.248], [7.055, 4.328, 22.59], [8.201, 6.361, 20.858], [1.808, 0.829, 22.588], [9.586, 7.826, 22.785], [6.788, 7.83, 20.357], [8.121, 0.677, 18.858], [3.143, 6.038, 20.965], [6.935, 0.693, 20.49], [7.717, 2.992, 17.884], [4.336, 7.829, 22.786], [9.917, 9.574, 24.599], [1.811, 1.174, 20.568], [9.043, 4.354, 19.475], [1.986, 7.645, 20.384], [2.733, 9.67, 20.744], [5.681, 1.898, 19.641], [7.717, 7.387, 16.428], [2.163, 1.625, 15.721], [3.815, 10.476, 15.035], [1.126, 3.818, 15.207], [5.203, 4.087, 13.868], [7.31, 7.74, 13.959], [8.945, 5.798, 17.221], [5.06, 3.891, 18.08], [0.644, 5.946, 20.412], [8.841, 3.743, 12.417], [9.858, 8.185, 15.499], [10.201, 10.039, 17.219], [3.977, 5.834, 17.288], [6.441, 4.265, 20.167], [7.81, 9.532, 16.192], [9.062, 3.85, 14.713], [6.302, 2.937, 15.704], [1.414, 1.815, 11.13], [5.284, 1.683, 13.335]]}, "structure_after_r2SCAN": {"cell_angstrom": [10.5, 10.5, 30.0], "elements": "Si Si O O O O Si Si O Si Si Si O O Si O O O O O Si Si Si O Si Si O O Si Si O Si O O O O O Si Si O O O O O O O O O O O Si O Si O O O Si O O O Si O O O O O O O O Si Si O O O O O O O O Hf Hf O Hf Hf O O Hf O O Hf Hf O O O Hf O O O O O O O Hf O O Hf Hf Hf Hf O O Hf Hf O O O Hf Hf O O O O O O Hf O O Hf Hf O O O O Hf O O Hf O O O Hf O Hf O O Lu O Ac Ac Ac O O O O Lu O O Ac Ac O O O Ac O", "tags": "01010001011101111101010101100000111011110001101110110101101000011001101012222211222222211221121212121111111222211221222111212212121221111122111111111111111111111111", "positions_angstrom": [[0.085, 1.847, 6.471], [1.176, 8.279, 9.571], [5.733, 1.923, 9.133], [2.527, 3.647, 12.169], [9.48, 2.924, 5.839], [9.494, 8.159, 6.411], [8.336, 3.964, 6.466], [1.298, 9.555, 12.327], [6.788, 7.422, 6.181], [6.927, 1.788, 10.24], [9.507, 0.718, 13.179], [5.813, 8.199, 13.7], [6.843, 3.628, 5.892], [2.231, 0.306, 12.691], [5.169, 6.758, 10.913], [6.417, 0.482, 11.06], [4.053, 5.574, 11.022], [0.13, 5.065, 12.143], [8.656, 5.58, 6.362], [-0.115, 2.815, 17.176], [0.212, 9.227, 6.762], [2.887, 4.493, 10.864], [4.4, 2.756, 8.738], [10.237, 10.077, 12.224], [8.275, 7.118, 6.842], [7.98, 6.666, 9.964], [1.667, 9.346, 10.708], [4.267, 8.167, 5.399], [3.259, 9.254, 6.15], [3.869, 7.798, 8.518], [1.657, 8.867, 6.038], [5.261, 3.991, 6.153], [7.653, 5.566, 12.675], [6.456, 6.11, 10.17], [1.538, 8.357, 13.36], [4.216, 2.88, 5.528], [5.271, 7.234, 12.459], [9.398, 9.77, 15.763], [8.282, 7.038, 12.765], [3.469, 3.245, 9.935], [1.594, 2.156, 5.922], [10.28, 0.24, 6.275], [2.362, 7.375, 8.946], [4.671, 7.939, 9.914], [10.21, 2.09, 12.7], [8.092, 7.309, 8.463], [9.103, 5.478, 10.054], [7.124, 3.021, 11.247], [8.318, 1.51, 9.411], [3.715, 9.208, 7.72], [0.163, 5.606, 10.652], [8.194, 7.673, 11.227], [5.203, 6.975, 6.078], [1.585, 5.006, 10.034], [8.313, 3.641, 8.047], [9.884, 0.406, 14.698], [6.328, 0.619, 12.675], [0.012, 2.103, 8.072], [0.283, 7.22, 10.358], [4.516, 6.73, 7.518], [3.172, 1.799, 6.199], [5.078, 5.465, 5.453], [3.427, 1.845, 7.81], [9.775, 7.155, 13.317], [10.051, 3.226, 10.262], [3.462, 0.288, 5.642], [4.916, 3.97, 7.765], [5.62, 9.721, 13.167], [7.902, 0.746, 13.102], [9.313, 2.744, 8.94], [0.478, 7.501, 14.344], [0.502, 9.185, 8.38], [3.042, 3.128, 20.732], [4.233, 4.773, 22.532], [1.756, 3.018, 24.29], [4.565, 6.523, 24.344], [9.815, 3.016, 24.344], [1.756, 6.52, 24.291], [5.568, 9.954, 19.697], [1.204, 1.262, 17.044], [3.122, 10.02, 22.817], [7.005, 10.022, 24.288], [5.71, 8.269, 23.918], [0.459, 4.765, 23.92], [4.233, 1.271, 22.533], [1.705, 8.271, 22.331], [0.458, 8.266, 23.918], [2.633, 1.487, 18.5], [0.101, 0.998, 19.349], [0.461, 1.266, 23.92], [8.373, 10.019, 22.817], [3.577, 4.665, 14.884], [4.939, 0.709, 17.041], [9.485, 1.267, 22.532], [3.755, 10.236, 18.452], [6.955, 8.266, 22.331], [8.134, 8.391, 18.519], [1.756, 10.018, 24.29], [0.188, 8.589, 19.261], [7.007, 6.522, 24.291], [1.294, 6.376, 15.089], [3.201, 8.303, 18.598], [9.366, 2.872, 18.94], [2.491, 10.097, 16.801], [5.98, 7.094, 18.56], [9.454, 6.671, 19.069], [1.9, 4.822, 20.073], [3.122, 6.522, 22.817], [5.708, 1.269, 23.919], [4.564, 10.019, 24.344], [7.003, 3.018, 24.289], [5.806, 2.567, 17.34], [9.326, 10.022, 18.933], [9.816, 6.517, 24.342], [1.705, 4.769, 22.334], [5.052, 8.103, 15.093], [8.372, 3.016, 22.818], [8.372, 6.517, 22.817], [4.562, 3.023, 24.345], [8.136, 9.917, 20.671], [2.124, 5.11, 18.19], [6.634, 5.748, 15.552], [9.483, 4.765, 22.533], [8.049, 2.777, 20.671], [3.122, 3.022, 22.817], [6.955, 1.268, 22.333], [0.558, 3.275, 20.108], [5.707, 4.77, 23.92], [8.057, 4.484, 16.072], [6.953, 4.771, 22.334], [8.045, 6.771, 20.599], [1.705, 1.272, 22.332], [9.484, 8.268, 22.53], [6.745, 8.298, 20.02], [8.018, 1.102, 18.619], [3.125, 6.46, 20.713], [6.821, 1.131, 20.241], [7.594, 3.515, 17.851], [4.234, 8.271, 22.53], [9.815, 10.017, 24.344], [1.761, 1.624, 20.314], [9.083, 4.806, 19.328], [1.952, 8.072, 20.138], [2.686, 10.114, 20.493], [5.578, 2.345, 19.421], [7.176, 7.552, 16.634], [2.065, 1.901, 15.42], [3.756, 10.732, 14.866], [1.24, 4.012, 14.459], [5.457, 4.212, 13.699], [7.402, 7.94, 13.785], [8.788, 6.19, 17.1], [4.934, 4.248, 17.719], [0.613, 6.397, 20.19], [8.868, 3.837, 12.296], [10.307, 8.465, 15.437], [10.123, 10.382, 17.076], [3.693, 6.126, 16.827], [6.431, 4.726, 19.804], [7.874, 9.444, 16.001], [9.142, 4.048, 14.477], [6.557, 3.073, 15.534], [1.406, 1.767, 10.916], [5.334, 1.706, 13.294]]}, "run_times": ["melt and quench of 2 cells with the learned potential PET-MAD, 64 runs (164 atoms): 3,224 to 7,169 s each on 4 vCPUs (AMD EPYC, Intel Xeon).", "r²SCAN relaxation, 128 runs (164 atoms): 343 to 2,541 s each on 16 vCPUs (AMD EPYC, Intel Xeon).", "HSE06 single point, 4 runs (164 atoms): 760 to 2,092 s each on 16 vCPUs (AMD EPYC, Intel Xeon)."]}